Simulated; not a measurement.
{"formula": "BaGaAlSe4", "space_group": "P4/nbm", "property": "lattice thermal conductivity", "of": {"temperature_K": 600}, "method": {"name": "the phonons' Boltzmann equation with three-phonon, four-phonon and isotope scattering, and wave-like tunnelling between branches, on forces from r²SCAN+rVV10", "program": "The DFT code, phono3py 4.13 and FourPhonon 1.3, with our own scripts for the force constants", "known_error": "In our test of r²SCAN near 300 K on 44 crystals that are bonded in three dimensions, it lay typically 13% above single crystals' measured values and 50% above polycrystals', and one in ten was off by a factor of 2."}, "notes": ["The crystal is taken as perfectly ordered, and any mixing of its elements on one kind of site, as in a solid solution, would usually lower the conductivity, and greatly if their masses differ widely.", "The conductivity is a mean over directions, for the perfect lattice as it is at 0 K, whether or not that survives to this temperature.", "The force constants were fitted to the forces in 72 randomly displaced supercells, with Born charges found by perturbation theory with r²SCAN.", "The strongest bonds set the cubic forces' share, which says little of a loosely held atom.", "The carriers' medians are weighted by the heat that each mode carries, and that of the free path needn't be the product of the other two. These medians follow whichever modes still carry the heat, so more scattering can raise them.", "The carriers' speed along a direction is only its part that way, and the figures that name no direction are of the mean.", "Branches are counted from the lowest at each wavevector.", "The phonons' mesh has 539 wavevectors, and a listed mode's share of the heat is that of all its equivalent wavevectors together. The modes nearest Γ also stand for the longer waves that the mesh misses, so their shares, and those of the lowest frequencies, depend on the mesh.", "Tunnelling between branches is in the conductivity, and is left out of the shares of the heat and of the medians.", "Wavevectors q are in the reciprocal axes of the conventional cell.", "The remaining notes are on the crystal's structure and ground state.", "The gap in r²SCAN+rVV10 is typically 20 to 30% too narrow, by our tests."], "caution": "Some of these results are doubtful; see the notes after them.", "values": {"conductivity_W_per_m_K": 1.4, "conductivity_by_axis_W_per_m_K": {"a": 0.93, "b": 0.93, "c": 2.3}, "isotopically_pure_conductivity_W_per_m_K": 1.4, "conductivity_in_100_nm_grains_W_per_m_K": 1.1, "conductivity_by_axis_within_one_100_nm_grain_W_per_m_K": {"a": 0.76, "b": 0.76, "c": 1.8}, "frequency_below_which_heat_is_carried_in_100_nm_grains_cm-1": {"50%": 50, "90%": 144}, "percent_of_heat_by_the_lowest_three_branches_in_100_nm_grains": 44, "lattice_thermal_diffusivity_mm2_per_s": 0.98, "isochoric_heat_capacity_MJ_per_m3_K": 1.42, "heat_carriers": {"median_free_path_nm": 10, "median_speed_km_per_s": 1.8, "median_lifetime_ps": 5.8, "percent_of_heat_capacity_that_carries_half_the_heat": 1.8}, "heat_carriers_along_the_best_direction": {"median_speed_km_per_s": 1.6, "median_lifetime_ps": 4.6, "percent_of_heat_capacity_that_carries_half_the_heat": 1.8}, "heat_carriers_along_the_worst_direction": {"median_speed_km_per_s": 1.2, "median_lifetime_ps": 7.8, "percent_of_heat_capacity_that_carries_half_the_heat": 0.66}, "frequency_below_which_heat_is_carried_cm-1": {"50%": 41, "90%": 132}, "percent_of_heat_by_frequency_cm-1": {"0 to 20": 14, "20 to 40": 34, "40 to 60": 16, "60 to 80": 9, "80 to 100": 9, "100 to 120": 4, "120 to 140": 5, "140 to 160": 5, "over 160": 4}, "percent_of_heat_by_branch": {"1": 16, "2": 20, "3": 17, "4": 9, "5": 3, "6": 2, "7 to 42": 33}, "modes_that_carry_the_most_heat": [{"branch": 3, "at": "q = (0, 0, 1/11)", "equivalent_wavevectors": 2, "frequency_cm-1": 21, "speed_km_per_s": 4.2, "lifetime_ps": 73, "percent_of_heat": 6.0}, {"branch": 3, "at": "q = (1/7, 0, 1/11)", "equivalent_wavevectors": 8, "frequency_cm-1": 27, "speed_km_per_s": 3.5, "lifetime_ps": 15, "percent_of_heat": 3.5}, {"branch": 2, "at": "q = (1/7, 0, 1/11)", "equivalent_wavevectors": 8, "frequency_cm-1": 18, "speed_km_per_s": 2.2, "lifetime_ps": 26, "percent_of_heat": 2.5}, {"branch": 2, "at": "q = (1/7, 0, 0)", "equivalent_wavevectors": 4, "frequency_cm-1": 12, "speed_km_per_s": 1.9, "lifetime_ps": 50, "percent_of_heat": 2.3}, {"branch": 3, "at": "q = (1/7, 0, 0)", "equivalent_wavevectors": 4, "frequency_cm-1": 20, "speed_km_per_s": 3.3, "lifetime_ps": 16, "percent_of_heat": 2.2}, {"branch": 1, "at": "q = (1/7, 0, 0)", "equivalent_wavevectors": 4, "frequency_cm-1": 10, "speed_km_per_s": 1.7, "lifetime_ps": 57, "percent_of_heat": 2.1}, {"branch": 2, "at": "q = (1/7, 1/7, 1/11)", "equivalent_wavevectors": 8, "frequency_cm-1": 21, "speed_km_per_s": 2.1, "lifetime_ps": 27, "percent_of_heat": 2.0}, {"branch": 1, "at": "q = (1/7, 0, 1/11)", "equivalent_wavevectors": 8, "frequency_cm-1": 14, "speed_km_per_s": 1.9, "lifetime_ps": 29, "percent_of_heat": 2.0}], "heat_capacity_weighted_anharmonic_linewidth_percent_of_frequency": 3.0, "cubic_forces_at_classical_thermal_displacements_percent_of_harmonic": 25, "four_phonon_percent_of_heat_carrying_phonons_scattering": 13, "tunnelling_percent_of_conductivity": 9}, "structure": {"origin_choice": 2, "cell": {"a": 8.032, "c": 6.203}, "sites": [["Ba", "2a", 0.25, 0.25, 0], ["Ga", "2d", 0.75, 0.25, 0.5], ["Al", "2c", 0.75, 0.25, 0], ["Se", "8m", 0.0876, 0.9124, 0.2482]], "relaxed_in": "r²SCAN+rVV10", "starting_structure": "a calculated one, made by putting other elements into a structure from the Materials Project or the Crystallography Open Database and relaxing it with the learned potential PET-OMat"}, "ground_state": {"method": "r²SCAN+rVV10", "program": "dft", "energy_above_hull_meV_per_atom": 6, "magnetic_order": "none"}, "notes_on_the_results": {"notes": ["The conductivity would be 15% higher without four-phonon scattering, and 1% lower in the relaxation-time approximation.", "Our own correction for the longest sound waves, which phono3py's mesh samples poorly, gives 10% of the conductivity.", "The grains' walls are taken to scatter every phonon. The conductivity in grains includes 0.13 W/(m K) of tunnelling, which was calculated again with the walls' scattering added to the modes' widths. The values by axis within one grain include tunnelling.", "Tunnelling isn't calculated again for the mean values without four-phonon scattering and with one isotope of each element, but is held at 0.13 W/(m K).", "By the fitted force constants, the lowest optical mode at Γ is 33 cm⁻¹, with 72% of its kinetic energy on Ba and 28% on Se; and the lowest mode of the waves that double the cell, at X, is 33 cm⁻¹, with 53% of its kinetic energy on Se, 30% on Ba and 12% on Ga. Under 40 cm⁻¹ the fit can be off by tens of cm⁻¹, and can hide a weak instability. A mode can be low because its atoms are heavy, so these shares needn't show which atom is held most loosely.", "A separate calculation of its harmonic spectrum, by frozen waves, found no imaginary mode at its own wavevectors."]}, "run_times": {"this_property": ["Drawing of randomly displaced supercells: 1 s on 4 vCPUs (AMD EPYC).", "r²SCAN+rVV10 single point, 76 runs: from 9 s (56 atoms, 4 k-points) to 44 s (70 atoms, 12 k-points) on 16 vCPUs (AMD EPYC), summing to 22 min.", "r²SCAN DFPT permittivity and Born charges with their ground state (14 atoms, 48 k-points, further k-points of its own for the field's response): 17 s on 16 vCPUs (AMD EPYC).", "phono3py and FourPhonon, phonon Boltzmann transport with three-phonon scattering and randomly sampled four-phonon processes, after a fit of force constants to given forces (14 atoms, 539 three-phonon q-points): 2.8 min on 16 vCPUs (AMD EPYC).", "Together these used 6.6 vCPU-hours."]}}